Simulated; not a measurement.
{"formula": "Sr2Ag3Ga", "space_group": "Fmmm", "property": "relaxed structure and formation energy", "method": {"name": "r²SCAN", "program": "dft", "known_error": "On alloys and other crystals with few anions or none in our tests, it missed measured formation enthalpies by 0.05 eV per atom and volumes by 1.5% on average. Its competing phases and elements may have used any of our builds. Put on one zero, their energies agreed within 0.13 meV per atom in nine of ten, but about one magnetic run in fifty ended in another state."}, "notes": ["A learned potential took the relaxation's first steps, and DFT finished it. No distortion of lower symmetry was looked for, except any that an order of spins or orbitals brings, so the crystal may be unstable against one.", "The hull is built from a list of measured and predicted phases of these elements, in the same method. Most of those were relaxed by a learned potential and then loosely by DFT, which in a few left the potential's cell as it was.", "In our tests the cohesive energies of 22 transition metals missed by 0.4 eV per atom on average, and a compound carries its elements' errors in proportion.", "The states at the Fermi level are averaged over about 0.1 eV.", "A label such as Sr1 counts that element's sites, in the structure's order.", "The formation energy is relative to fcc Sr (ferromagnetic in r²SCAN, unlike the real metal; the moments lower that metal by about 8 meV per Sr atom), fcc Ag and α-Ga."], "values": {"formation_energy_eV_per_atom": -0.306, "energy_above_hull_meV_per_atom": 60, "cohesive_energy_eV_per_atom": 2.81, "band_gap_eV": 0.0, "states_at_fermi_level_per_eV_per_atom": 0.73, "unenhanced_sommerfeld_coefficient_mJ_per_K2_per_mol_of_atoms": 1.71, "density_g_per_cm3": 5.94, "volume_Å3_per_atom": 26.51, "magnetic_order": "none", "dimensions_of_bonding": 3, "is_polar": false, "nearest_neighbours_Å": {"Ag–Ga": 2.61, "Sr–Ag": 3.39}, "neighbours": {"Sr1": "8 Ag (4 at 3.39 and 4 at 3.40 Å) and 4 Ga at 3.42 Å", "Sr2": "10 Ag (4 at 3.40, 4 at 3.46 and 2 at 3.47 Å) and 2 Ga at 3.46 Å", "Ag1": "1 Ga at 2.62 Å, 2 Ag at 2.77 Å and 6 Sr (4 at 3.39 and 2 at 3.47 Å)", "Ag2": "1 Ga at 2.61 Å, 2 Ag at 2.77 Å and 6 Sr (4 at 3.40 and 2 at 3.46 Å)", "Ga": "3 Ag (2 at 2.61 and 1 at 2.62 Å) and 6 Sr (4 at 3.42 and 2 at 3.46 Å)"}, "lowest_mixture_of_other_formulas": [{"formula": "SrAg2", "space_group": "Imma", "share_of_atoms": 0.75, "formation_energy_eV_per_atom": -0.287, "structure_is_from": "the Materials Project"}, {"formula": "SrGa2", "space_group": "P6/mmm", "share_of_atoms": 0.25, "formation_energy_eV_per_atom": -0.602, "structure_is_from": "the Materials Project"}], "energy_above_that_mixture_meV_per_atom": 60}, "structure": {"cell": {"a": 8.44, "b": 9.299, "c": 16.215}, "sites": [["Sr", "8f", 0.25, 0.25, 0.25], ["Sr", "8g", 0.2458, 0, 0], ["Ag", "8i", 0, 0, 0.1712], ["Ag", "16m", 0, 0.242, 0.4146], ["Ga", "8i", 0, 0, 0.3329]], "relaxed_in": "r²SCAN", "before_relaxation": {"source": "a calculated one from the Alexandria database", "space_group": "Fmmm", "cell": {"a": 8.241, "b": 9.47, "c": 16.545}, "sites": [["Sr", "8f", 0.25, 0.25, 0.25], ["Sr", "8g", 0.2454, 0, 0], ["Ag", "8i", 0, 0, 0.1717], ["Ag", "16m", 0, 0.242, 0.4146], ["Ga", "8i", 0, 0, 0.3331]]}}, "notes_on_the_results": {"notes": ["Another structure of this formula, one from Alexandria in space group Pmm2, lies 10 meV per atom below the crystal. That structure has a formation energy of −0.317 eV per atom and 26.2 Å³ per atom, and is listed with 6 atoms in its primitive cell. On its own mesh of k-points, that structure's gap is zero in r²SCAN.", "No lower state came from starting with parallel spins."]}, "run_times": {"relaxation_and_ground_state": ["The learned potential PET-MAD, first guess at the structure, which DFT may not use (12 atoms): 11 s on 4 vCPUs (AMD EPYC).", "r²SCAN single point, 2 runs (12 atoms): 21 s (128 k-points, light settings) and 32 s (32 k-points, spin-polarised) on 4 vCPUs (Intel Xeon).", "r²SCAN single point, 3 runs (12 atoms): from 15 s (128 k-points, spin-polarised, light settings) to 23 s (288 k-points) on 16 vCPUs (Intel Xeon), summing to 61 s.", "r²SCAN relaxation (12 atoms, 128 k-points, 5 steps): 14 s on 16 vCPUs (Intel Xeon).", "r²SCAN single point with band energies (12 atoms, 147 k-points, bands at 137 k-points): 29 s on 16 vCPUs (Intel Xeon).", "Together these used 32 vCPU-minutes."]}}